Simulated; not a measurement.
{"material": "amorphous SnO₂", "defect": "Si in place of Sn", "method": "These results are calculated by density functional theory, in the hybrid HSE06 unless a key names another functional. The film is modelled by 6 periodic cells, with no surface, which were chosen from 8 for a low energy and a wide gap. First the learned potential PET-MAD-S 1.6 quenched them from the melt at about 60 K/ps, with springs to keep hot anions from pairing. r²SCAN then aged each by keeping whichever of over 100 local disturbances lowered it, and r²SCAN+rVV10 relaxed it to zero stress. Plain r²SCAN then relaxed its atoms once more. Each site is a random Sn atom of a cell. The film only relaxes about the defect, and isn't melted or annealed with it, so an impurity that was there during growth may be bonded otherwise. Our plane-wave PAW DFT code relaxed each charge at fixed volume and spin, first in r²SCAN (500 eV) from distorted starts and from the neighbouring charges' structures, and then in HSE06 (450 eV) from the best of those, at the k-point (¼, ¼, ¼), with Γ too for the band edges. Spin–orbit coupling and zero-point motion are left out. Charged cells have Kumagai and Oba's correction, and vertical levels that of Gake et al., both in our own code, with the film's dielectric constants from perturbation theory in r²SCAN, at Γ in one to three of its cells.", "known_error": "In our tests, mostly on vacancies, H and main-group guests in oxides and nitrides, a site's thermodynamic level in HSE06 moved by 0.05 eV in VASP at the same structures (root mean square), by 0.2 in a cell four times as large, and by 0.2 with 60% more starts, which moved a mean of six sites by 0.1. Most hardly moved, and a few by 1 eV or more. Those starts moved HSE06's vertical levels by 0.4 eV, and formation energies in both HSE06 and r²SCAN by 0.2, apart from two sites in Si₃N₄. Where we compared them, HSE06's gaps of such cells lay from about 1.5 eV under measured ones (SiO₂ and AlN) to about 1 over (Nb₂O₅), so whether a level near an edge is in a real film's gap isn't settled.", "check_against_measurements": "In HSE06, eleven vertical levels in amorphous oxides were 0.9 eV from measured absorption, photoemission and detrapping energies (root mean square), which misses our bar of 0.6, though an absorption also has the attraction that these leave out. The error in a change was 1.2 eV, against 2.1 for predicting none. HSE06's thermodynamic levels in two silicate glasses failed against redox potentials in melts: under 80% of pairs were in order, and changes were worse than predicting none. A melt compensates each charge and these cells don't, and the errors follow the defect's charge, by about 1 eV for each unit.", "definitions": "A level is the Fermi level at which two relaxed charges are equal in energy, whatever barrier lies between them. A vertical level keeps the atoms of its first charge, and has no attraction between electron and hole. Each method's edges are its own highest filled and lowest empty levels of the same cell with nothing added. They can be tail states, and they and the film's own traps can lie on the miscoordinated atoms that a fast quench leaves. U is the level at which a charge gains an electron less that at which it loses one. It is given only at sites where every carrier is on or beside the defect, and the spin on the Si changes in both steps with no bond between anions made or broken, so its mean needn't be the difference of the mean levels. A carrier counts as spread if under about half of it lies in a sphere of 15 atoms' volume. So small a cell can't hold a shallow, hydrogen-like state. A state with no unpaired electron is spin-restricted. Each method has its own state of each charge, which is the lowest that it found, except that one with a spread carrier has to be 0.7 eV lower to count, and one with a carrier trapped elsewhere 0.5 eV. Charges that weren't tried can be lower, as the film itself can trap further carriers. A bond is any contact within 0.45 Å of the covalent radii's sum that no third atom bridges at over 80°. Formation energies have the Fermi level at the method's own valence edge, and exchange atoms with Si and grey Sn. They leave out what the glass itself gained, where undoing the defect shows a gain. If the Si held all the change, its formal valence would be the charge plus 4. An atom's spin or share is that in its Voronoi cell.", "charges_tried": ["+1", "0", "−1", "−2"], "site": "6 of 6", "place_angstrom": [1.43, 3.25, 1.09], "bonds_of_the_Sn_that_was_there_in_r2scan": "O at 2.02, O at 2.04, O at 2.06, O at 2.07, O at 2.21, O at 2.23 Å", "the_host_cells_atoms_by_number_of_bonds_in_r2scan": {"O": {"2": 8, "3": 61, "4": 1}, "Sn": {"5": 7, "6": 28}}, "structure_before_relaxing_made_from_the_r2scan_host": {"lattice_angstrom": [[11.036, -0.02, -0.331], [-0.02, 10.767, -0.171], [-0.331, -0.171, 11.378]], "positions_angstrom": {"O1": [4.85, 9.28, 6.89], "O2": [3.89, 9.91, 4.09], "O3": [2.71, 6.24, 3.47], "O4": [9.47, 9.41, 8.02], "O5": [6.16, 4.84, 8.57], "O6": [8.44, 7.43, 4.58], "O7": [1.76, 2.31, 2.91], "O8": [10.11, 1.2, 3.82], "O9": [5.57, 9.32, 1.49], "O10": [2.18, 9.19, 8.8], "O11": [1.41, 1.11, 9.73], "O12": [7.77, 2.54, 9.96], "O13": [6.33, 2.31, 7.04], "O14": [0.44, 9.58, 10.88], "O15": [3.7, 8.34, 10.75], "O16": [6.9, 0.8, 0.77], "O17": [3.95, 3.95, 4.07], "O18": [7.13, 0.04, 8.0], "O19": [1.82, 6.3, 9.83], "O20": [2.27, 10.71, 1.93], "O21": [5.94, 9.47, 9.78], "O22": [2.13, 7.87, 5.91], "O23": [10.85, 1.7, 0.72], "O24": [-0.2, 7.07, 3.4], "O25": [8.54, 2.58, 1.86], "O26": [10.04, 9.32, 5.06], "O27": [0.37, 2.41, 6.87], "O28": [5.15, 2.22, 10.38], "O29": [0.41, 4.64, 2.21], "O30": [4.96, 6.5, 1.28], "O31": [3.71, 0.07, 11.08], "O32": [8.27, 8.08, 1.56], "O33": [3.18, 2.52, 0.39], "O34": [0.71, 10.38, 7.2], "O35": [2.19, 5.55, 7.22], "O36": [7.56, 7.76, 10.46], "O37": [3.95, 7.14, 8.32], "O38": [6.51, 0.27, 5.11], "O39": [2.63, 3.28, 8.81], "O40": [7.45, 5.03, 0.3], "O41": [5.82, 8.35, 4.37], "O42": [4.09, 4.14, 6.58], "O43": [0.75, 4.85, 5.16], "O44": [4.21, 1.64, 5.51], "O45": [4.13, 0.46, 8.41], "O46": [6.8, 5.04, 5.98], "O47": [0.28, 3.77, 10.74], "O48": [0.1, 4.55, 8.33], "O49": [8.9, 5.67, 9.53], "O50": [8.75, 3.62, 7.44], "O51": [8.96, 1.18, 6.1], "O52": [8.42, 10.25, 10.65], "O53": [2.62, 5.11, 1.09], "O54": [7.68, 7.57, 7.45], "O55": [9.31, 3.83, 4.5], "O56": [1.39, 0.34, 4.61], "O57": [9.99, 1.33, 8.86], "O58": [6.19, 5.39, 3.31], "O59": [2.34, 7.82, 1.09], "O60": [9.43, 5.92, 6.42], "O61": [4.3, 4.95, 10.26], "O62": [8.78, 5.51, 2.22], "O63": [4.53, 6.48, 5.41], "O64": [-0.05, 7.38, 8.27], "O65": [10.6, 9.62, 1.99], "O66": [6.87, 2.84, 3.99], "O67": [7.91, 10.31, 2.98], "O68": [4.86, 1.07, 2.82], "O69": [10.82, 6.63, 0.1], "O70": [5.52, 3.57, 1.5], "Sn71": [4.28, 5.11, 2.45], "Sn72": [-0.12, 5.76, 9.91], "Sn73": [5.42, 0.49, 6.83], "Sn74": [8.78, 6.56, 0.27], "Sn75": [3.81, 5.01, 8.33], "Sn76": [3.31, 1.68, 9.77], "Sn77": [8.8, 1.57, 0.14], "Sn78": [7.35, 4.09, 2.28], "Sn79": [3.29, 6.45, 11.25], "Sn80": [0.55, 2.72, 8.95], "Sn81": [5.83, 10.04, 3.29], "Sn82": [8.2, 1.77, 7.95], "Sn83": [-0.12, 0.58, 5.96], "Sn84": [6.14, 3.91, 10.3], "Sn85": [9.55, 7.96, 6.49], "Sn86": [3.93, 8.38, 5.34], "Sn87": [5.52, 3.35, 5.45], "Sn88": [7.88, 5.45, 7.72], "Sn89": [11.24, 10.25, 8.74], "Sn90": [9.36, 8.68, 3.19], "Sn91": [6.6, 6.61, 4.8], "Sn92": [8.15, 1.3, 4.24], "Sn93": [7.17, 9.48, 0.36], "Sn94": [10.37, 4.1, 6.19], "Sn95": [4.18, 9.2, 8.94], "Sn96": [2.78, 5.3, 5.3], "Sn97": [0.42, 0.61, 2.7], "Sn98": [1.91, 7.44, 7.88], "Sn99": [3.13, 1.02, 3.88], "Sn100": [5.05, 1.63, 0.93], "Sn101": [2.59, 9.67, 0.28], "Sn102": [7.71, 9.14, 8.89], "Sn103": [1.22, 6.54, 2.03], "Sn104": [10.31, 5.11, 3.42], "Si105": [1.43, 3.25, 1.09]}}, "gap_in_hse06_ev": 2.37, "gap_in_r2scan_ev": 1.29, "levels": [{"charges": "+1/0", "above_valence_edge_in_hse06_ev": 1.36, "below_conduction_edge_in_hse06_ev": 1.01, "above_valence_edge_in_r2scan_ev": 0.54, "notes_on_hse06": ["Here the spin changes on the atoms beside the Si, and hardly on the Si itself."]}, {"charges": "0/−1", "above_valence_edge_in_hse06_ev": null, "below_conduction_edge_in_hse06_ev": null, "notes_on_hse06": ["Here there is no value, as a carrier is spread over the cell at charge −1."]}, {"charges": "−1/−2", "above_valence_edge_in_hse06_ev": null, "below_conduction_edge_in_hse06_ev": null, "notes_on_hse06": ["Here there is no value, as a carrier is spread over the cell at charge −1 and −2."]}], "vertical_levels": [{"from_charge": "+1", "to_charge": "0", "above_valence_edge_in_hse06_ev": 3.21, "below_conduction_edge_in_hse06_ev": -0.84, "notes_on_hse06": ["Here it lies within the conduction band."]}, {"from_charge": "0", "to_charge": "+1", "above_valence_edge_in_hse06_ev": -0.05, "below_conduction_edge_in_hse06_ev": 2.42, "notes_on_hse06": ["Here it lies within the valence band."]}], "states_in_hse06": [{"charge": "+1", "unpaired_electrons": 1, "carriers": "on or beside the defect", "lowest_of_the_charges_tried_at_fermi_levels": "below 1.36 eV", "formation_energy_in_r2scan_ev": -3.0, "correction_included_in_hse06_ev": -0.05, "bonds_of_the_added_Si": "O at 1.70, O at 1.70, O at 1.71, O at 1.79, O at 1.79 Å", "atoms_with_most_spin": [{"atom": "O33", "spin": 0.78, "from_the_added_atom_angstrom": 1.8, "bonds": "Si at 1.79 Å"}, {"atom": "O53", "spin": 0.2, "from_the_added_atom_angstrom": 1.7, "bonds": "Si at 1.70, Sn at 2.09, Sn at 2.23 Å"}], "other_minima": [{"uncorrected_energy_over_this_in_hse06_ev": 0.17, "unpaired_electrons": 1}], "unpaired_electrons_tried_in_either_method": [1], "starts": {"HSE06": 4, "r²SCAN": 11}, "largest_force_ev_per_angstrom": 0.013, "relaxed_positions_of_atoms_that_moved_over_0.15_angstrom": {"O1": [4.73, 9.27, 6.75], "O2": [3.79, 9.77, 4.01], "O3": [3.21, 6.48, 3.77], "O6": [8.27, 7.67, 4.78], "O7": [0.8, 3.19, 2.31], "O8": [10.03, 1.01, 3.71], "O15": [3.61, 8.51, 10.73], "O16": [6.72, 0.72, 0.68], "O17": [4.09, 3.99, 4.12], "O19": [1.77, 6.43, 9.96], "O20": [2.19, 11.1, 1.94], "O21": [5.87, 9.39, 9.67], "O23": [10.44, 1.28, 0.51], "O24": [-0.43, 7.07, 3.48], "O25": [8.3, 2.33, 2.01], "O28": [4.95, 2.45, 10.57], "O29": [0.88, 5.54, 1.82], "O30": [4.98, 6.67, 1.29], "O31": [3.57, 0.41, 11.27], "O33": [2.81, 2.83, 0.71], "O34": [0.74, 10.57, 7.13], "O36": [7.35, 7.61, 10.45], "O40": [7.32, 5.02, 0.38], "O41": [5.67, 8.16, 4.18], "O43": [0.96, 4.8, 5.02], "O47": [0.45, 4.01, 10.94], "O52": [8.22, 10.09, 10.65], "O53": [3.03, 4.93, 1.07], "O55": [9.56, 3.93, 4.26], "O56": [1.34, 1.07, 4.44], "O58": [6.42, 5.52, 3.31], "O59": [2.36, 8.07, 1.26], "O61": [4.36, 5.16, 10.24], "O62": [9.15, 5.18, 1.88], "O63": [4.73, 6.46, 5.86], "O65": [10.84, 9.48, 2.12], "O66": [6.93, 2.88, 4.13], "O69": [10.57, 7.12, -0.12], "O70": [5.59, 3.61, 1.71], "Sn71": [4.47, 5.28, 2.55], "Sn77": [8.54, 1.43, 0.14], "Sn78": [7.51, 4.09, 2.42], "Sn86": [3.85, 8.15, 5.18], "Sn91": [6.6, 6.61, 4.97], "Sn92": [8.08, 1.25, 4.11], "Sn93": [6.99, 9.32, 0.28], "Sn94": [10.43, 4.21, 6.06], "Sn95": [4.14, 9.14, 8.8], "Sn96": [2.92, 5.23, 5.35], "Sn97": [0.31, 0.91, 2.51], "Sn99": [3.21, 0.86, 4.01], "Sn100": [5.06, 1.79, 1.06], "Sn101": [2.63, 9.88, 0.33], "Sn103": [0.58, 7.65, 1.87], "Sn104": [10.81, 4.82, 3.0], "Si105": [1.56, 4.06, 1.06]}}, {"charge": "0", "unpaired_electrons": 0, "lowest_of_the_charges_tried_at_fermi_levels": "above 1.36 eV", "formation_energy_in_r2scan_ev": -2.45, "bonds_of_the_added_Si": "O at 1.67, O at 1.67, O at 1.68, O at 1.69 Å", "unpaired_electrons_tried_in_either_method": [0], "starts": {"HSE06": 1, "r²SCAN": 11}, "largest_force_ev_per_angstrom": 0.034, "relaxed_positions_of_atoms_that_moved_over_0.15_angstrom": {"O1": [4.72, 9.27, 6.76], "O2": [3.78, 9.78, 4.03], "O3": [3.25, 6.49, 3.78], "O6": [8.23, 7.7, 4.82], "O7": [1.02, 3.17, 2.21], "O8": [10.02, 0.99, 3.68], "O9": [5.42, 9.32, 1.47], "O14": [0.54, 9.7, 10.86], "O16": [6.69, 0.71, 0.72], "O17": [4.11, 3.99, 4.11], "O19": [1.77, 6.39, 9.95], "O20": [2.2, 11.03, 1.94], "O21": [5.86, 9.38, 9.67], "O23": [10.41, 1.32, 0.54], "O24": [-0.51, 7.13, 3.52], "O25": [8.29, 2.32, 2.02], "O28": [5.03, 2.37, 10.52], "O29": [0.88, 5.68, 1.86], "O30": [5.0, 6.66, 1.28], "O31": [3.69, 0.23, 11.19], "O33": [2.98, 2.58, 0.47], "O34": [0.72, 10.55, 7.11], "O36": [7.35, 7.61, 10.44], "O40": [7.31, 5.03, 0.37], "O41": [5.66, 8.16, 4.18], "O43": [0.99, 4.78, 4.98], "O47": [0.59, 3.9, 10.9], "O49": [8.9, 5.49, 9.59], "O51": [8.92, 1.21, 5.96], "O52": [8.2, 10.08, 10.66], "O53": [3.02, 4.96, 1.11], "O54": [7.76, 7.49, 7.55], "O55": [9.63, 3.89, 4.18], "O56": [1.33, 1.04, 4.42], "O58": [6.44, 5.53, 3.31], "O59": [2.34, 8.07, 1.26], "O61": [4.34, 5.11, 10.25], "O62": [9.17, 5.15, 1.85], "O63": [4.74, 6.47, 5.87], "O65": [10.81, 9.49, 2.09], "O66": [6.94, 2.89, 4.13], "O69": [10.56, 7.15, -0.16], "O70": [5.59, 3.6, 1.7], "Sn71": [4.48, 5.27, 2.54], "Sn77": [8.5, 1.42, 0.15], "Sn78": [7.51, 4.09, 2.4], "Sn86": [3.85, 8.15, 5.18], "Sn91": [6.59, 6.61, 4.98], "Sn92": [8.07, 1.26, 4.09], "Sn93": [6.95, 9.32, 0.28], "Sn94": [10.44, 4.21, 6.0], "Sn96": [2.94, 5.24, 5.34], "Sn97": [0.31, 0.8, 2.48], "Sn99": [3.2, 0.87, 4.0], "Sn100": [4.96, 1.8, 1.03], "Sn101": [2.65, 9.84, 0.32], "Sn103": [0.55, 7.64, 1.9], "Sn104": [10.9, 4.75, 2.9], "Si105": [1.87, 3.76, 0.88]}}, {"charge": "−1", "unpaired_electrons": 1, "carriers": "some spread over the cell", "bonds_of_the_added_Si": "O at 1.67, O at 1.67, O at 1.68, O at 1.69 Å", "atoms_with_most_spin": [{"atom": "Sn85", "spin": 0.03, "from_the_added_atom_angstrom": 7.6, "bonds": "O at 2.06, O at 2.06, O at 2.12, O at 2.13, O at 2.14, O at 2.15 Å"}], "unpaired_electrons_tried_in_either_method": [1], "starts": {"HSE06": 2, "r²SCAN": 17}, "largest_force_ev_per_angstrom": 0.025, "relaxed_positions_of_atoms_that_moved_over_0.15_angstrom": {"O1": [4.71, 9.26, 6.77], "O2": [3.78, 9.78, 4.03], "O3": [3.25, 6.49, 3.78], "O6": [8.24, 7.7, 4.82], "O7": [1.03, 3.18, 2.21], "O8": [10.02, 0.99, 3.68], "O9": [5.4, 9.32, 1.47], "O14": [0.56, 9.69, 10.87], "O16": [6.69, 0.71, 0.72], "O17": [4.1, 3.98, 4.11], "O20": [2.21, 11.03, 1.95], "O21": [5.86, 9.38, 9.67], "O23": [10.42, 1.32, 0.53], "O24": [-0.49, 7.12, 3.51], "O25": [8.29, 2.31, 2.02], "O28": [5.04, 2.37, 10.52], "O29": [0.86, 5.67, 1.83], "O30": [5.0, 6.66, 1.29], "O31": [3.69, 0.23, 11.19], "O33": [2.98, 2.58, 0.47], "O34": [0.72, 10.54, 7.12], "O36": [7.34, 7.6, 10.44], "O40": [7.3, 5.03, 0.38], "O41": [5.66, 8.16, 4.18], "O43": [0.99, 4.77, 4.98], "O47": [0.6, 3.9, 10.9], "O49": [8.9, 5.48, 9.6], "O50": [8.82, 3.58, 7.3], "O52": [8.2, 10.08, 10.66], "O53": [3.02, 4.96, 1.12], "O55": [9.63, 3.9, 4.18], "O56": [1.33, 1.03, 4.42], "O58": [6.44, 5.53, 3.31], "O59": [2.36, 8.06, 1.26], "O61": [4.35, 5.11, 10.25], "O62": [9.17, 5.15, 1.84], "O63": [4.74, 6.47, 5.88], "O65": [10.81, 9.48, 2.09], "O66": [6.95, 2.89, 4.13], "O69": [10.56, 7.16, -0.17], "O70": [5.59, 3.6, 1.72], "Sn71": [4.48, 5.27, 2.55], "Sn77": [8.5, 1.42, 0.15], "Sn78": [7.52, 4.09, 2.4], "Sn86": [3.85, 8.15, 5.19], "Sn91": [6.59, 6.61, 4.98], "Sn92": [8.08, 1.25, 4.08], "Sn93": [6.95, 9.32, 0.28], "Sn94": [10.44, 4.2, 6.0], "Sn96": [2.94, 5.23, 5.34], "Sn97": [0.31, 0.8, 2.48], "Sn99": [3.21, 0.88, 4.01], "Sn100": [4.97, 1.8, 1.04], "Sn101": [2.67, 9.83, 0.33], "Sn103": [0.55, 7.64, 1.88], "Sn104": [10.9, 4.77, 2.9], "Si105": [1.87, 3.76, 0.88]}}, {"charge": "−2", "unpaired_electrons": 0, "carriers": "some spread over the cell", "bonds_of_the_added_Si": "O at 1.67, O at 1.68, O at 1.68, O at 1.69 Å", "unpaired_electrons_tried_in_either_method": [0, 2], "starts": {"HSE06": 1, "r²SCAN": 32}, "largest_force_ev_per_angstrom": 0.027, "relaxed_positions_of_atoms_that_moved_over_0.15_angstrom": {"O1": [4.71, 9.26, 6.76], "O2": [3.77, 9.79, 4.04], "O3": [3.25, 6.49, 3.78], "O6": [8.24, 7.7, 4.8], "O7": [1.04, 3.18, 2.21], "O8": [10.02, 0.99, 3.67], "O9": [5.39, 9.33, 1.46], "O14": [0.58, 9.68, 10.88], "O16": [6.69, 0.7, 0.71], "O17": [4.1, 3.98, 4.11], "O20": [2.22, 11.03, 1.95], "O21": [5.86, 9.39, 9.67], "O23": [10.43, 1.32, 0.52], "O24": [-0.48, 7.11, 3.5], "O25": [8.29, 2.31, 2.01], "O28": [5.04, 2.37, 10.52], "O29": [0.86, 5.67, 1.8], "O30": [5.01, 6.65, 1.29], "O31": [3.7, 0.23, 11.19], "O33": [2.98, 2.58, 0.46], "O34": [0.71, 10.53, 7.12], "O36": [7.33, 7.59, 10.43], "O40": [7.3, 5.02, 0.38], "O41": [5.65, 8.16, 4.18], "O43": [1.0, 4.77, 4.97], "O47": [0.6, 3.89, 10.89], "O49": [8.9, 5.47, 9.6], "O50": [8.82, 3.57, 7.29], "O52": [8.21, 10.07, 10.66], "O53": [3.03, 4.95, 1.12], "O55": [9.63, 3.9, 4.16], "O56": [1.33, 1.02, 4.43], "O58": [6.45, 5.53, 3.31], "O59": [2.37, 8.04, 1.27], "O61": [4.35, 5.1, 10.26], "O62": [9.18, 5.15, 1.83], "O63": [4.73, 6.47, 5.87], "O65": [10.81, 9.48, 2.08], "O66": [6.95, 2.89, 4.13], "O69": [10.56, 7.17, -0.19], "O70": [5.59, 3.6, 1.72], "Sn71": [4.49, 5.27, 2.55], "Sn77": [8.51, 1.41, 0.14], "Sn78": [7.52, 4.09, 2.4], "Sn86": [3.84, 8.14, 5.18], "Sn91": [6.6, 6.61, 4.99], "Sn92": [8.08, 1.25, 4.08], "Sn93": [6.94, 9.32, 0.28], "Sn94": [10.44, 4.19, 5.99], "Sn95": [4.12, 9.15, 8.81], "Sn96": [2.94, 5.22, 5.34], "Sn97": [0.32, 0.8, 2.47], "Sn99": [3.21, 0.89, 4.01], "Sn100": [4.98, 1.8, 1.04], "Sn101": [2.69, 9.82, 0.34], "Sn103": [0.55, 7.63, 1.86], "Sn104": [10.91, 4.77, 2.89], "Si105": [1.87, 3.76, 0.88]}}]}